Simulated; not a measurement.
{"series": "On fluorinated monoclinic ZrO₂(-111), with 18.0 F per nm², one Zr atom takes one I after another", "what_changes": "their number", "about": "These values are gathered from the members' own records, and the series may have further members that aren't given here. A pair of members is compared in the methods that have both. The methods disagree on it if two put it in opposite orders, each by more than any stated margin, and it's otherwise too close to tell if one is within that margin. Signs are counted likewise. A percentage is null where the mean size is within the margin. Agreement between methods doesn't show that they're right.", "quantities": [{"quantity": "the energy to take up the last ligand from its acid, in eV", "methods_and_checks": ["A model of a step in thermal atomic layer etching. Materials and reagents are varied systematically, so this pair needn't be a known or workable etch. Each value is the energy of its equation's right side less the left, so a large positive one is a very unfavourable step. What isn't in square brackets is a gas. Each gas is the one written molecule, though some would condense or form dimers, as those of Al and Ga do strongly. Plane-wave PAW DFT, with no zero-point terms. Learned potentials proposed the structures, r²SCAN+rVV10 converged them, and any other method is a single point on those. RPBE has no dispersion term, so can put a state that dispersion binds, as it does a large adsorbed molecule, far too high. This sort missed our check against the temperatures at which chlorosilanes and TiCl₄ begin to etch fluoride powders, which tests only an order. Over 17 cases, the energy of an atom's whole removal from one flat face in r²SCAN+rVV10 put 28 of 38 like pairs (74%) in the measured order, where the mark was 75% and chance gives 50%. Those cases rest on seven slabs, and no other ligand or sort of surface was tested. With two or more ligands on the atom, one search alone can miss a far lower form. "], "members": [{"member": "1", "note": "[surface] + HI → [Zr with 1 I] + HF. It starts from a rebuilt surface, 0.85 eV below the prepared one in r²SCAN+rVV10, in which the Zr atom has already come out onto the surface, 6.4 Å from its site, and has 6 F as neighbours. An O and an F have also traded sites 8 Å from that atom, which gives 0.2 eV of that gain. The whole face can rebuild to a lower form. Its own record lists a doubt.", "r²SCAN+rVV10": 0.33, "HSE06-D3(BJ)": 0.18, "rev-vdW-DF2": 0.4, "RPBE": 0.51, "ωB97M-V": 0.36}, {"member": "2", "note": "[Zr with 1 I] + HI → [Zr with 2 I] + HF. It starts from a rebuilt surface, 0.85 eV below the prepared one in r²SCAN+rVV10, in which the Zr atom has already come out onto the surface, 6.4 Å from its site, and has 6 F as neighbours. An O and an F have also traded sites 8 Å from that atom, which gives 0.2 eV of that gain. The whole face can rebuild to a lower form. Its own record lists a doubt.", "r²SCAN+rVV10": 0.36, "HSE06-D3(BJ)": 0.2, "rev-vdW-DF2": 0.4, "RPBE": 0.49, "ωB97M-V": 0.41}, {"member": "3", "note": "[Zr with 2 I] + HI → [Zr with 3 I] + HF. It starts from a rebuilt surface, 0.85 eV below the prepared one in r²SCAN+rVV10, in which the Zr atom has already come out onto the surface, 6.4 Å from its site, and has 6 F as neighbours. An O and an F have also traded sites 8 Å from that atom, which gives 0.2 eV of that gain. The whole face can rebuild to a lower form. Its own record lists a doubt.", "r²SCAN+rVV10": 0.36, "HSE06-D3(BJ)": 0.14, "rev-vdW-DF2": 0.38, "RPBE": 0.55, "ωB97M-V": 0.41}, {"member": "4", "note": "[Zr with 3 I] + HI → [Zr with 4 I] + HF. It starts from a rebuilt surface, 0.85 eV below the prepared one in r²SCAN+rVV10, in which the Zr atom has already come out onto the surface, 6.4 Å from its site, and has 6 F as neighbours. An O and an F have also traded sites 8 Å from that atom, which gives 0.2 eV of that gain. With 4 I, 1 of the surface's own O has changed site. That state's energy includes this, on which the methods can differ much. With 4 I, the Zr atom has moved 6.8 Å from its place in the rebuilt surface. The whole face can rebuild to a lower form. Its own record lists a doubt.", "r²SCAN+rVV10": 0.65, "HSE06-D3(BJ)": 0.2, "rev-vdW-DF2": 0.68, "RPBE": 1.18, "ωB97M-V": 0.59}], "agreement": {"margin": 0.03, "all methods but RPBE": {"on_each_member's_sign": {"agree": 4, "disagree": 0}, "on_each_pair's_order": {"agree": 1, "disagree": 1, "too_close_to_tell": 4}}, "all methods": {"on_each_member's_sign": {"agree": 4, "disagree": 0}, "on_each_pair's_order": {"agree": 1, "disagree": 2, "too_close_to_tell": 3}}, "HSE06-D3(BJ) against r²SCAN+rVV10": {"on_each_member's_sign": {"agree": 4, "disagree": 0}, "on_each_pair's_order": {"agree": 1, "disagree": 0, "too_close_to_tell": 5}, "mean_difference": -0.245, "mean_absolute_difference_as_percent_of_the_mean_size": 57.6, "mean_absolute_difference_in_changes_between_members_as_percent_of_their_mean_size": 100.0}, "rev-vdW-DF2 against r²SCAN+rVV10": {"on_each_member's_sign": {"agree": 4, "disagree": 0}, "on_each_pair's_order": {"agree": 3, "disagree": 0, "too_close_to_tell": 3}, "mean_difference": 0.04, "mean_absolute_difference_as_percent_of_the_mean_size": 9.4, "mean_absolute_difference_in_changes_between_members_as_percent_of_their_mean_size": 16.7}, "ωB97M-V against r²SCAN+rVV10": {"on_each_member's_sign": {"agree": 4, "disagree": 0}, "on_each_pair's_order": {"agree": 3, "disagree": 0, "too_close_to_tell": 3}, "mean_difference": 0.0175, "mean_absolute_difference_as_percent_of_the_mean_size": 11.2, "mean_absolute_difference_in_changes_between_members_as_percent_of_their_mean_size": 36.5}, "RPBE against r²SCAN+rVV10": {"on_each_member's_sign": {"agree": 4, "disagree": 0}, "on_each_pair's_order": {"agree": 3, "disagree": 0, "too_close_to_tell": 3}, "mean_difference": 0.258, "mean_absolute_difference_as_percent_of_the_mean_size": 60.6, "mean_absolute_difference_in_changes_between_members_as_percent_of_their_mean_size": 126.0}}}, {"quantity": "the energy for the atom to leave with its ligands, in eV", "methods_and_checks": ["A model of a step in thermal atomic layer etching. Materials and reagents are varied systematically, so this pair needn't be a known or workable etch. Each value is the energy of its equation's right side less the left, so a large positive one is a very unfavourable step. What isn't in square brackets is a gas. Each gas is the one written molecule, though some would condense or form dimers, as those of Al and Ga do strongly. Plane-wave PAW DFT, with no zero-point terms. Learned potentials proposed the structures, r²SCAN+rVV10 converged them, and any other method is a single point on those. RPBE has no dispersion term, so can put a state that dispersion binds, as it does a large adsorbed molecule, far too high. This sort missed our check against the temperatures at which chlorosilanes and TiCl₄ begin to etch fluoride powders, which tests only an order. Over 17 cases, the energy of an atom's whole removal from one flat face in r²SCAN+rVV10 put 28 of 38 like pairs (74%) in the measured order, where the mark was 75% and chance gives 50%. Those cases rest on seven slabs, and no other ligand or sort of surface was tested. With two or more ligands on the atom, one search alone can miss a far lower form. "], "members": [{"member": "1", "note": "[Zr with 1 I] → [vacancy] + ZrF₃I. It starts from a rebuilt surface, 0.85 eV below the prepared one in r²SCAN+rVV10, in which the Zr atom has already come out onto the surface, 6.4 Å from its site, and has 6 F as neighbours. An O and an F have also traded sites 8 Å from that atom, which gives 0.2 eV of that gain. The whole face can rebuild to a lower form. Its own record lists a doubt.", "r²SCAN+rVV10": 2.63, "HSE06-D3(BJ)": 2.52, "rev-vdW-DF2": 2.06, "RPBE": 0.74, "ωB97M-V": 2.7}, {"member": "2", "note": "[Zr with 2 I] → [vacancy] + ZrF₂I₂. It starts from a rebuilt surface, 0.85 eV below the prepared one in r²SCAN+rVV10, in which the Zr atom has already come out onto the surface, 6.4 Å from its site, and has 6 F as neighbours. An O and an F have also traded sites 8 Å from that atom, which gives 0.2 eV of that gain. The whole face can rebuild to a lower form. Its own record lists a doubt.", "r²SCAN+rVV10": 2.57, "HSE06-D3(BJ)": 2.54, "rev-vdW-DF2": 2.02, "RPBE": 0.61, "ωB97M-V": 2.65}, {"member": "3", "note": "[Zr with 3 I] → [vacancy] + ZrFI₃. It starts from a rebuilt surface, 0.85 eV below the prepared one in r²SCAN+rVV10, in which the Zr atom has already come out onto the surface, 6.4 Å from its site, and has 6 F as neighbours. An O and an F have also traded sites 8 Å from that atom, which gives 0.2 eV of that gain. The whole face can rebuild to a lower form. Its own record lists a doubt.", "r²SCAN+rVV10": 2.49, "HSE06-D3(BJ)": 2.57, "rev-vdW-DF2": 1.96, "RPBE": 0.41, "ωB97M-V": 2.59}, {"member": "4", "note": "[Zr with 4 I] → [vacancy] + ZrI₄. It starts from a rebuilt surface, 0.85 eV below the prepared one in r²SCAN+rVV10, in which the Zr atom has already come out onto the surface, 6.4 Å from its site, and has 6 F as neighbours. An O and an F have also traded sites 8 Å from that atom, which gives 0.2 eV of that gain. With 4 I, 1 of the surface's own O has changed site. That state's energy includes this, on which the methods can differ much. With 4 I, the Zr atom has moved 6.8 Å from its place in the rebuilt surface. The whole face can rebuild to a lower form. Its own record lists a doubt.", "r²SCAN+rVV10": 2.1, "HSE06-D3(BJ)": 2.49, "rev-vdW-DF2": 1.56, "ωB97M-V": 2.33}]}, {"quantity": "the energy of the whole removal from this site, in eV", "methods_and_checks": ["A model of a step in thermal atomic layer etching. Materials and reagents are varied systematically, so this pair needn't be a known or workable etch. Each value is the energy of its equation's right side less the left, so a large positive one is a very unfavourable step. What isn't in square brackets is a gas. Each gas is the one written molecule, though some would condense or form dimers, as those of Al and Ga do strongly. Plane-wave PAW DFT, with no zero-point terms. Learned potentials proposed the structures, r²SCAN+rVV10 converged them, and any other method is a single point on those. RPBE has no dispersion term, so can put a state that dispersion binds, as it does a large adsorbed molecule, far too high. This sort missed our check against the temperatures at which chlorosilanes and TiCl₄ begin to etch fluoride powders, which tests only an order. Over 17 cases, the energy of an atom's whole removal from one flat face in r²SCAN+rVV10 put 28 of 38 like pairs (74%) in the measured order, where the mark was 75% and chance gives 50%. Those cases rest on seven slabs, and no other ligand or sort of surface was tested. With two or more ligands on the atom, one search alone can miss a far lower form. "], "members": [{"member": "1", "note": "[surface] + HI → [vacancy] + ZrF₃I + HF. It starts from a rebuilt surface, 0.85 eV below the prepared one in r²SCAN+rVV10, in which the Zr atom has already come out onto the surface, 6.4 Å from its site, and has 6 F as neighbours. An O and an F have also traded sites 8 Å from that atom, which gives 0.2 eV of that gain. The whole face can rebuild to a lower form. Its own record lists a doubt.", "r²SCAN+rVV10": 2.96, "HSE06-D3(BJ)": 2.7, "rev-vdW-DF2": 2.46, "RPBE": 1.25, "ωB97M-V": 3.06}, {"member": "2", "note": "[surface] + 2 HI → [vacancy] + ZrF₂I₂ + 2 HF. It starts from a rebuilt surface, 0.85 eV below the prepared one in r²SCAN+rVV10, in which the Zr atom has already come out onto the surface, 6.4 Å from its site, and has 6 F as neighbours. An O and an F have also traded sites 8 Å from that atom, which gives 0.2 eV of that gain. The whole face can rebuild to a lower form. Its own record lists a doubt.", "r²SCAN+rVV10": 3.26, "HSE06-D3(BJ)": 2.91, "rev-vdW-DF2": 2.81, "RPBE": 1.61, "ωB97M-V": 3.42}, {"member": "3", "note": "[surface] + 3 HI → [vacancy] + ZrFI₃ + 3 HF. It starts from a rebuilt surface, 0.85 eV below the prepared one in r²SCAN+rVV10, in which the Zr atom has already come out onto the surface, 6.4 Å from its site, and has 6 F as neighbours. An O and an F have also traded sites 8 Å from that atom, which gives 0.2 eV of that gain. The whole face can rebuild to a lower form. Its own record lists a doubt.", "r²SCAN+rVV10": 3.54, "HSE06-D3(BJ)": 3.08, "rev-vdW-DF2": 3.13, "RPBE": 1.96, "ωB97M-V": 3.76}, {"member": "4", "note": "[surface] + 4 HI → [vacancy] + ZrI₄ + 4 HF. It starts from a rebuilt surface, 0.85 eV below the prepared one in r²SCAN+rVV10, in which the Zr atom has already come out onto the surface, 6.4 Å from its site, and has 6 F as neighbours. An O and an F have also traded sites 8 Å from that atom, which gives 0.2 eV of that gain. The whole face can rebuild to a lower form. Its own record lists a doubt.", "r²SCAN+rVV10": 3.8, "HSE06-D3(BJ)": 3.2, "rev-vdW-DF2": 3.41, "RPBE": 2.29, "ωB97M-V": 4.09}], "agreement": {"margin": 0.03, "all methods but RPBE": {"on_each_member's_sign": {"agree": 4, "disagree": 0}, "on_each_pair's_order": {"agree": 6, "disagree": 0}}, "all methods": {"on_each_member's_sign": {"agree": 4, "disagree": 0}, "on_each_pair's_order": {"agree": 6, "disagree": 0}}, "HSE06-D3(BJ) against r²SCAN+rVV10": {"on_each_member's_sign": {"agree": 4, "disagree": 0}, "on_each_pair's_order": {"agree": 6, "disagree": 0}, "mean_difference": -0.417, "mean_absolute_difference_as_percent_of_the_mean_size": 12.3, "mean_absolute_difference_in_changes_between_members_as_percent_of_their_mean_size": 40.4}, "rev-vdW-DF2 against r²SCAN+rVV10": {"on_each_member's_sign": {"agree": 4, "disagree": 0}, "on_each_pair's_order": {"agree": 6, "disagree": 0}, "mean_difference": -0.437, "mean_absolute_difference_as_percent_of_the_mean_size": 12.9, "mean_absolute_difference_in_changes_between_members_as_percent_of_their_mean_size": 13.2}, "ωB97M-V against r²SCAN+rVV10": {"on_each_member's_sign": {"agree": 4, "disagree": 0}, "on_each_pair's_order": {"agree": 6, "disagree": 0}, "mean_difference": 0.193, "mean_absolute_difference_as_percent_of_the_mean_size": 5.7, "mean_absolute_difference_in_changes_between_members_as_percent_of_their_mean_size": 22.5}, "RPBE against r²SCAN+rVV10": {"on_each_member's_sign": {"agree": 4, "disagree": 0}, "on_each_pair's_order": {"agree": 6, "disagree": 0}, "mean_difference": -1.61, "mean_absolute_difference_as_percent_of_the_mean_size": 47.6, "mean_absolute_difference_in_changes_between_members_as_percent_of_their_mean_size": 23.9}}}]}